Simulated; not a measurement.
{"formula": "LaFeGe2O7", "space_group": "P2_1/c", "property": "electric field gradients and quadrupole couplings", "method": {"name": "r²SCAN+U (U = 2.5 eV on Fe)", "program": "dft", "known_error": "In our tests on 74 crystals, none a known magnet or with a U, 83 quadrupole couplings lay typically 10% from the measured ones, but small ones can be far off, and in four salts with nearly degenerate d orbitals Fe's Mössbauer splittings were mostly 1.6 to 3 times too large."}, "notes": ["The gradients are for atoms at rest. Vzz is the tensor's principal value of largest size. A coupling is the size of eQVzz/h, for the isotope's tabulated quadrupole moment Q (Stone, IAEA, INDC(NDS)-0833, 2021). A site's number counts its element's sites in the structure's order.", "The gradients are those of the magnetic state, whose order, uneven filling of the orbitals or slight distortion can give a site a gradient or an asymmetry that the structure's symmetry forbids. Where it makes a site's atoms differ, the largest is given. An NQR line leaves out the hyperfine field of that order, which would split it.", "The remaining notes are on the crystal's structure and ground state.", "In our tests on oxides, the gap in r²SCAN with a U missed measured ones by 0.5 eV on average, and was about as often too wide as too narrow.", "r²SCAN+U can choose the wrong magnetic order, or give one to a crystal that really has none."], "caution": "Some of these results are doubtful; see the notes after them.", "values": {"sites": {"La": {"Vzz_1e21_V_per_m2": 4.22, "asymmetry": 0.61, "Vzz_axis": "at 89° to its shortest bond (to O)", "isotope": "139La", "quadrupole_coupling_size_MHz": 21.0, "highest_NQR_line_MHz": 4.33}, "Fe": {"Vzz_1e21_V_per_m2": 5.12, "asymmetry": 0.47}, "Ge1": {"Vzz_1e21_V_per_m2": -6.7, "asymmetry": 0.86, "isotope": "73Ge", "quadrupole_coupling_size_MHz": 31.8, "highest_NQR_line_MHz": 4.96}, "Ge2": {"Vzz_1e21_V_per_m2": 7.92, "asymmetry": 0.72, "isotope": "73Ge", "quadrupole_coupling_size_MHz": 37.5, "highest_NQR_line_MHz": 5.99}, "O1": {"Vzz_1e21_V_per_m2": 8.75, "asymmetry": 0.45, "isotope": "17O", "quadrupole_coupling_size_MHz": 5.42, "highest_NQR_line_MHz": 1.57}, "O2": {"Vzz_1e21_V_per_m2": 10.5, "asymmetry": 0.36, "isotope": "17O", "quadrupole_coupling_size_MHz": 6.52, "highest_NQR_line_MHz": 1.91}, "O3": {"Vzz_1e21_V_per_m2": 9.67, "asymmetry": 0.14, "isotope": "17O", "quadrupole_coupling_size_MHz": 5.98, "highest_NQR_line_MHz": 1.79}, "O4": {"Vzz_1e21_V_per_m2": 10.3, "asymmetry": 0.5, "isotope": "17O", "quadrupole_coupling_size_MHz": 6.36, "highest_NQR_line_MHz": 1.83}, "O5": {"Vzz_1e21_V_per_m2": 10.1, "asymmetry": 0.64, "isotope": "17O", "quadrupole_coupling_size_MHz": 6.24, "highest_NQR_line_MHz": 1.75}, "O6": {"Vzz_1e21_V_per_m2": 8.47, "asymmetry": 0.08, "isotope": "17O", "quadrupole_coupling_size_MHz": 5.25, "highest_NQR_line_MHz": 1.57}, "O7": {"Vzz_1e21_V_per_m2": 9.32, "asymmetry": 0.62, "isotope": "17O", "quadrupole_coupling_size_MHz": 5.77, "highest_NQR_line_MHz": 1.62}}}, "structure": {"cell": {"a": 7.335, "b": 6.677, "c": 13.113, "beta": 117.28}, "sites": [["La", "4e", 0.239, 0.1467, 0.4764], ["Fe", "4e", 0.2135, 0.1041, 0.7325], ["Ge", "4e", 0.214, 0.6569, 0.4588], ["Ge", "4e", 0.2961, 0.5914, 0.7187], ["O", "4e", 0.0086, 0.6701, 0.9206], ["O", "4e", 0.1556, 0.6856, 0.1863], ["O", "4e", 0.2055, 0.0455, 0.873], ["O", "4e", 0.2195, 0.1048, 0.2786], ["O", "4e", 0.2504, 0.5061, 0.5784], ["O", "4e", 0.4094, 0.6788, 0.9837], ["O", "4e", 0.4385, 0.1275, 0.6985]], "relaxed_in": "r²SCAN+U (U = 2.5 eV on Fe)", "starting_structure": "a calculated one from the Materials Project"}, "ground_state": {"method": "r²SCAN+U", "program": "dft", "energy_above_hull_meV_per_atom": 3, "magnetic_order": "antiferromagnetic"}, "notes_on_the_results": {"notes": ["Where the asymmetry is near 1, Vzz's sign and axis say little."]}, "run_times": {"this_property": ["r²SCAN+U single point with electric field gradients (88 atoms, 36 k-points, spin-polarised): 7.8 min on 16 vCPUs (AMD EPYC)."]}}